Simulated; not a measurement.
{"formula": "Sr3NiRhO6", "space_group": "R-3c", "property": "surface energy and work function", "of": {"face": "(0 1 -1 2)", "terminations": ["O, with Sr at 1.12 Å beneath it as cut", "O, with SrNi at 1.12 Å beneath it as cut"]}, "method": {"name": "r²SCAN on a slab", "program": "dft"}, "notes": ["The cut isn't flat, but goes round some atoms.", "The cut breaks 18.9 Sr–O (2.48 to 2.73 Å), 6.3 Ni–O (2.15 Å) and 3.1 Rh–O (2.00 Å) bonds per nm², for the two new faces together.", "The slab's two sides differ, so its energy and stress are their means, and any pair of numbers is in the order of the terminations.", "The slab is bare and stoichiometric. A learned potential (PET-OMat) chose its cut and starting positions, from which r²SCAN relaxed it, with its middle held.", "The remaining notes are on the crystal's structure and ground state.", "Without a U, r²SCAN can turn an insulating oxide or halide with moments into a metal.", "r²SCAN can give a metal moments that are too large, or that the real one lacks, and can choose the wrong order."], "caution": "Some of these results are doubtful; see the notes after them.", "structure": {"cell": {"a": 9.572, "c": 11.031}, "sites": [["Sr", "18e", 0.3664, 0, 0.25], ["Ni", "6a", 0, 0, 0.25], ["Rh", "6b", 0, 0, 0], ["O", "36f", 0.0257, 0.1732, 0.385]], "relaxed_in": "r²SCAN", "starting_structure": "a calculated one from the Materials Project", "slab": {"atoms": 66, "thickness_A": 13.8, "surface_cell": {"a": 6.64, "b": 9.57, "gamma": 90.0}}}, "values": {"mean_surface_energy_J_per_m2": null, "work_function_eV": null}, "ground_state": {"method": "r²SCAN", "program": "dft", "energy_above_hull_meV_per_atom": 0, "magnetic_order": "ferrimagnetic", "kind_of_order_is_decided_in_this_method": false}, "notes_on_the_results": {"notes": ["The slab, or the cell that it's set against, may not have kept the crystal's state of spins and orbitals. So its figures are unreliable, and none is given as a value.", "In r²SCAN+U (U = 2.4 eV on Ni) the crystal has a gap of 0.07 eV. Here it's relaxed and cut without the U, which our slabs keep only for closed shells, or for magnets with a clear gap. The slab's d or f electrons may still have settled in other orbitals than the crystal's, which isn't checked directly.", "The remaining notes are on the crystal's structure and ground state.", "The magnetic order is undecided, since the lowest states are too close to rank with confidence.", "The ground state's Fermi level lies about 0.3 eV below a gap of about 1.5 eV, with 2 holes between them for every 22 atoms.", "The ground state leaves out spin–orbit coupling, which is strong on Rh, and can change or remove the moments, and with them the order and any gap."], "on_the_method": {"known_error": "None applies, since it gives no value."}}, "run_times": {"this_property": ["The learned potential PET-OMat, first guess at the structure, which DFT may not use (22 atoms): 9 s on 4 vCPUs (AMD EPYC).", "The learned potential PET-OMat, screening and relaxations of candidate slabs, 4 runs: from 1.8 min (at most 96 atoms, 1 face) to 6.4 min (at most 96 atoms, 10 faces) on 16 vCPUs (AMD EPYC), summing to 15 min.", "r²SCAN relaxation in a fixed cell, 3 runs (spin-polarised, cell with vacuum): from 3.5 min (66 atoms, 24 k-points, 5 steps) to 5.8 min (66 atoms, 24 k-points, 7 steps) on 16 vCPUs (AMD EPYC), summing to 15 min.", "r²SCAN single point, 6 runs (spin-polarised): from 1.8 min (22 atoms, 810 k-points) to 6.7 min (44 atoms, 81 k-points, cell with vacuum) on 16 vCPUs (AMD EPYC), summing to 24 min.", "Together these used 14 vCPU-hours.", "These runs were for 3 cuts of its faces together."]}}